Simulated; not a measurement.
{"material": "amorphous Si₀.₉B₀.₁O₁.₉₅ on 4H-SiC", "family": "amorphous insulators on GaN and silicon carbide", "design": {"channel": "4H-SiC", "host": "Si", "guest": "B", "share": 0.1, "nitrogen": 0}, "what": "one periodic stack of amorphous Si₀.₉B₀.₁O₁.₉₅ and 4H-SiC(0001), with two interfaces", "formula": "B4C120H24O84Si153", "method": "Quenched from the melt with the learned potential PET-MAD, and partly relaxed in r²SCAN with the channel's inner planes held. The barriers use this stack's line-up, HSE06 edges for the channel, and dielectric-dependent PBE0 edges for the vibrating glass. The channel is two mirrored halves, whose backs are capped with hydrogen and face each other across a gap.", "check_against_measurements": {"summary": "Barriers for holes were compared with 18 photoemission values from three groups, mostly of simple oxides on GaN. A change of insulator within one group's values was 0.63 eV off, against 1.03 eV for predicting no change, but among the metal oxides alone it was hardly better than predicting no change. Barriers for electrons failed the same check (1.6 eV off, no better than no change), and oxynitrides, the interface's own dipole and the other properties are unchecked.", "properties": {"barrier for holes": {"bar": "missed, with an error in a change of 0.63 eV, where 0.5 was allowed and predicting no change gives 1.03", "least_change_taken_as_resolved": "0.65 eV"}}, "failed": {"barrier for electrons": "an error in a change of 1.63 eV, against a bar of 0.50 and 1.60 for predicting no change"}}, "known_limit": "Against 12 measured cases on GaN and SiC, ten of this method's conduction edges were within about 0.8 eV, as often high as low. MgO's was about 3 eV too low, and that of an oxide of Al and Ti 1.5 eV too high. So a change in the barrier for electrons between insulators was no better than predicting none.", "caveats": ["By our own rule, a cell is partly crystallised if its cations' strongest Bragg peak is over half a perfect crystal's. Glassy ones have 0.15 to 0.4 of it, and some lie between.", "The hybrid's gaps of these glasses can miss those of real films by about 2 eV either way. Silica's is 9.9 eV against a measured 8.9 (Afanas'ev and Stesmans, 2000), and MgO's barriers on GaN are 2.3 eV for holes and 0.1 for electrons, against a measured 1.2 and 2.8 (Supardan and colleagues, 2019)."], "against_photoemission": "This very pair wasn't compared. In the check's SiO₂ on 4H-SiC, the insulator's conduction edge over the channel's valence edge is 0.13 eV above one group's measured value, and the barrier for holes is 0.88 eV above one group's measured value. This design may miss by another amount.", "quench_ps": 13.8, "partly_crystallised": false, "strongest_bragg_peak_of_the_cations": 0.273, "barriers_ev": {"electrons": 3.048, "holes": 3.835}, "r2scan_gap_at_one_k_point_ev": 1.131, "largest_force_left_ev_angstrom": 0.066, "structure_from_learned_potential": {"lattice_angstrom": [[9.228, 5.328, 0.0], [-9.228, 5.328, 0.0], [0.0, 0.0, 45.206]], "sites_fractional": [["Si", 0.9978, 0.4973, 0.6056], ["Si", 0.1665, 0.835, 0.6049], ["Si", 0.9983, 0.9954, 0.6083], ["Si", 0.1593, 0.3335, 0.6076], ["Si", 0.3304, 0.6729, 0.6076], ["Si", 0.3297, 0.1688, 0.6075], ["Si", 0.4957, 0.4988, 0.6049], ["Si", 0.6618, 0.8282, 0.6098], ["Si", 0.5029, 0.0097, 0.6083], ["Si", 0.6673, 0.3444, 0.6071], ["Si", 0.838, 0.6697, 0.6044], ["Si", 0.832, 0.1677, 0.6051], ["C", 0.1642, 0.6667, 0.5922], ["C", 0.3343, 0.0034, 0.5932], ["C", 0.1623, 0.1667, 0.594], ["C", 0.3289, 0.5023, 0.5938], ["C", 0.501, 0.8381, 0.5944], ["C", 0.4966, 0.3324, 0.592], ["C", 0.6661, 0.6668, 0.5929], ["C", 0.8299, 0.9957, 0.5946], ["C", 0.6668, 0.1737, 0.5931], ["C", 0.8343, 0.5021, 0.5916], ["C", 0.0015, 0.8367, 0.5907], ["C", 0.9983, 0.3328, 0.5907], ["Si", 0.1662, 0.6664, 0.5505], ["Si", 0.3339, 0.001, 0.551], ["Si", 0.1654, 0.1664, 0.5513], ["Si", 0.3319, 0.5003, 0.5511], ["Si", 0.5006, 0.8345, 0.5516], ["Si", 0.4993, 0.3326, 0.5505], ["Si", 0.6667, 0.6674, 0.5508], ["Si", 0.8326, 0.9984, 0.5515], ["Si", 0.6664, 0.1682, 0.551], ["Si", 0.8334, 0.4999, 0.5502], ["Si", 0.0004, 0.8344, 0.5499], ["Si", 1.0, 0.3332, 0.55], ["C", 0.1667, 0.5, 0.5367], ["C", 0.3333, 0.8333, 0.5367], ["C", 0.1667, 1.0, 0.5367], ["C", 0.3333, 0.3333, 0.5367], ["C", 0.5, 0.6667, 0.5367], ["C", 0.5, 0.1667, 0.5367], ["C", 0.6667, 0.5, 0.5367], ["C", 0.8333, 0.8333, 0.5367], ["C", 0.6667, 1.0, 0.5367], ["C", 0.8333, 0.3333, 0.5367], ["C", 0.0, 0.6667, 0.5367], ["C", 0.0, 0.1667, 0.5367], ["Si", 0.1667, 0.5, 0.4948], ["Si", 0.3333, 0.8333, 0.4948], ["Si", 0.1667, 1.0, 0.4948], ["Si", 0.3333, 0.3333, 0.4948], ["Si", 0.5, 0.6667, 0.4948], ["Si", 0.5, 0.1667, 0.4948], ["Si", 0.6667, 0.5, 0.4948], ["Si", 0.8333, 0.8333, 0.4948], ["Si", 0.6667, 1.0, 0.4948], ["Si", 0.8333, 0.3333, 0.4948], ["Si", 0.0, 0.6667, 0.4948], ["Si", 0.0, 0.1667, 0.4948], ["C", 0.1667, 0.6667, 0.4809], ["C", 0.3333, 0.0, 0.4809], ["C", 0.1667, 0.1667, 0.4809], ["C", 0.3333, 0.5, 0.4809], ["C", 0.5, 0.8333, 0.4809], ["C", 0.5, 0.3333, 0.4809], ["C", 0.6667, 0.6667, 0.4809], ["C", 0.8333, 0.0, 0.4809], ["C", 0.6667, 0.1667, 0.4809], ["C", 0.8333, 0.5, 0.4809], ["C", 0.0, 0.8333, 0.4809], ["C", 0.0, 0.3333, 0.4809], ["Si", 0.1667, 0.6667, 0.4391], ["Si", 0.3333, 0.0, 0.4391], ["Si", 0.1667, 0.1667, 0.4391], ["Si", 0.3333, 0.5, 0.4391], ["Si", 0.5, 0.8333, 0.4391], ["Si", 0.5, 0.3333, 0.4391], ["Si", 0.6667, 0.6667, 0.4391], ["Si", 0.8333, 0.0, 0.4391], ["Si", 0.6667, 0.1667, 0.4391], ["Si", 0.8333, 0.5, 0.4391], ["Si", 0.0, 0.8333, 0.4391], ["Si", 0.0, 0.3333, 0.4391], ["C", 1.0, 0.5, 0.4253], ["C", 0.1667, 0.8333, 0.4253], ["C", 0.0, 0.0, 0.4253], ["C", 0.1667, 0.3333, 0.4253], ["C", 0.3333, 0.6667, 0.4253], ["C", 0.3333, 0.1667, 0.4253], ["C", 0.5, 0.5, 0.4253], ["C", 0.6667, 0.8333, 0.4253], ["C", 0.5, 1.0, 0.4253], ["C", 0.6667, 0.3333, 0.4253], ["C", 0.8333, 0.6667, 0.4253], ["C", 0.8333, 0.1667, 0.4253], ["Si", 1.0, 0.5, 0.3834], ["Si", 0.1667, 0.8333, 0.3834], ["Si", 0.0, 0.0, 0.3834], ["Si", 0.1667, 0.3333, 0.3834], ["Si", 0.3333, 0.6667, 0.3834], ["Si", 0.3333, 0.1667, 0.3834], ["Si", 0.5, 0.5, 0.3834], ["Si", 0.6667, 0.8333, 0.3834], ["Si", 0.5, 1.0, 0.3834], ["Si", 0.6667, 0.3333, 0.3834], ["Si", 0.8333, 0.6667, 0.3834], ["Si", 0.8333, 0.1667, 0.3834], ["C", 0.1667, 0.6667, 0.3695], ["C", 0.3333, 0.0, 0.3695], ["C", 0.1667, 0.1667, 0.3695], ["C", 0.3333, 0.5, 0.3695], ["C", 0.5, 0.8333, 0.3695], ["C", 0.5, 0.3333, 0.3695], ["C", 0.6667, 0.6667, 0.3695], ["C", 0.8333, 0.0, 0.3695], ["C", 0.6667, 0.1667, 0.3695], ["C", 0.8333, 0.5, 0.3695], ["C", 0.0, 0.8333, 0.3695], ["C", 0.0, 0.3333, 0.3695], ["H", 0.1667, 0.6667, 0.3458], ["H", 0.3333, 0.0, 0.3458], ["H", 0.1667, 0.1667, 0.3458], ["H", 0.3333, 0.5, 0.3458], ["H", 0.5, 0.8333, 0.3458], ["H", 0.5, 0.3333, 0.3458], ["H", 0.6667, 0.6667, 0.3458], ["H", 0.8333, 0.0, 0.3458], ["H", 0.6667, 0.1667, 0.3458], ["H", 0.8333, 0.5, 0.3458], ["H", 0.0, 0.8333, 0.3458], ["H", 0.0, 0.3333, 0.3458], ["Si", 0.003, 0.5021, 0.0011], ["Si", 0.1674, 0.8395, 0.0005], ["Si", 0.996, 0.9969, 0.0015], ["Si", 0.1689, 0.3395, 0.0006], ["Si", 0.332, 0.67, 0.0019], ["Si", 0.3355, 0.1656, 0.9993], ["Si", 0.4988, 0.5103, 0.999], ["Si", 0.6698, 0.8333, 0.0009], ["Si", 0.5038, 0.0058, 0.0005], ["Si", 0.6698, 0.3335, 0.0005], ["Si", 0.834, 0.6628, 0.9995], ["Si", 0.8374, 0.1677, 0.0016], ["C", 0.1664, 0.6718, 0.0145], ["C", 0.3361, 0.0023, 0.0145], ["C", 0.1678, 0.1681, 0.0122], ["C", 0.3338, 0.5035, 0.0151], ["C", 0.502, 0.8366, 0.013], ["C", 0.5007, 0.3379, 0.0113], ["C", 0.6693, 0.6667, 0.014], ["C", 0.8326, 0.0002, 0.015], ["C", 0.6696, 0.1684, 0.0147], ["C", 0.8347, 0.499, 0.0138], ["C", 0.9982, 0.8314, 0.0142], ["C", 0.0016, 0.3349, 0.0148], ["Si", 0.1664, 0.6677, 0.0561], ["Si", 0.3338, 0.0003, 0.056], ["Si", 0.1672, 0.1672, 0.0553], ["Si", 0.3335, 0.5004, 0.0562], ["Si", 0.5003, 0.834, 0.0556], ["Si", 0.4999, 0.3344, 0.0549], ["Si", 0.6672, 0.6664, 0.0557], ["Si", 0.833, 0.9998, 0.0564], ["Si", 0.6672, 0.167, 0.0562], ["Si", 0.8336, 0.4998, 0.0558], ["Si", 0.9993, 0.8324, 0.0559], ["Si", 0.0004, 0.3337, 0.0562], ["C", 0.1667, 0.5, 0.0695], ["C", 0.3333, 0.8333, 0.0695], ["C", 0.1667, 1.0, 0.0695], ["C", 0.3333, 0.3333, 0.0695], ["C", 0.5, 0.6667, 0.0695], ["C", 0.5, 0.1667, 0.0695], ["C", 0.6667, 0.5, 0.0695], ["C", 0.8333, 0.8333, 0.0695], ["C", 0.6667, 1.0, 0.0695], ["C", 0.8333, 0.3333, 0.0695], ["C", 0.0, 0.6667, 0.0695], ["C", 0.0, 0.1667, 0.0695], ["Si", 0.1667, 0.5, 0.1114], ["Si", 0.3333, 0.8333, 0.1114], ["Si", 0.1667, 1.0, 0.1114], ["Si", 0.3333, 0.3333, 0.1114], ["Si", 0.5, 0.6667, 0.1114], ["Si", 0.5, 0.1667, 0.1114], ["Si", 0.6667, 0.5, 0.1114], ["Si", 0.8333, 0.8333, 0.1114], ["Si", 0.6667, 1.0, 0.1114], ["Si", 0.8333, 0.3333, 0.1114], ["Si", 0.0, 0.6667, 0.1114], ["Si", 0.0, 0.1667, 0.1114], ["C", 0.1667, 0.6667, 0.1253], ["C", 0.3333, 0.0, 0.1253], ["C", 0.1667, 0.1667, 0.1253], ["C", 0.3333, 0.5, 0.1253], ["C", 0.5, 0.8333, 0.1253], ["C", 0.5, 0.3333, 0.1253], ["C", 0.6667, 0.6667, 0.1253], ["C", 0.8333, 0.0, 0.1253], ["C", 0.6667, 0.1667, 0.1253], ["C", 0.8333, 0.5, 0.1253], ["C", 0.0, 0.8333, 0.1253], ["C", 0.0, 0.3333, 0.1253], ["Si", 0.1667, 0.6667, 0.1671], ["Si", 0.3333, 0.0, 0.1671], ["Si", 0.1667, 0.1667, 0.1671], ["Si", 0.3333, 0.5, 0.1671], ["Si", 0.5, 0.8333, 0.1671], ["Si", 0.5, 0.3333, 0.1671], ["Si", 0.6667, 0.6667, 0.1671], ["Si", 0.8333, 0.0, 0.1671], ["Si", 0.6667, 0.1667, 0.1671], ["Si", 0.8333, 0.5, 0.1671], ["Si", 0.0, 0.8333, 0.1671], ["Si", 0.0, 0.3333, 0.1671], ["C", 1.0, 0.5, 0.1809], ["C", 0.1667, 0.8333, 0.1809], ["C", 0.0, 0.0, 0.1809], ["C", 0.1667, 0.3333, 0.1809], ["C", 0.3333, 0.6667, 0.1809], ["C", 0.3333, 0.1667, 0.1809], ["C", 0.5, 0.5, 0.1809], ["C", 0.6667, 0.8333, 0.1809], ["C", 0.5, 1.0, 0.1809], ["C", 0.6667, 0.3333, 0.1809], ["C", 0.8333, 0.6667, 0.1809], ["C", 0.8333, 0.1667, 0.1809], ["Si", 1.0, 0.5, 0.2228], ["Si", 0.1667, 0.8333, 0.2228], ["Si", 0.0, 0.0, 0.2228], ["Si", 0.1667, 0.3333, 0.2228], ["Si", 0.3333, 0.6667, 0.2228], ["Si", 0.3333, 0.1667, 0.2228], ["Si", 0.5, 0.5, 0.2228], ["Si", 0.6667, 0.8333, 0.2228], ["Si", 0.5, 1.0, 0.2228], ["Si", 0.6667, 0.3333, 0.2228], ["Si", 0.8333, 0.6667, 0.2228], ["Si", 0.8333, 0.1667, 0.2228], ["C", 0.1667, 0.6667, 0.2367], ["C", 0.3333, 0.0, 0.2367], ["C", 0.1667, 0.1667, 0.2367], ["C", 0.3333, 0.5, 0.2367], ["C", 0.5, 0.8333, 0.2367], ["C", 0.5, 0.3333, 0.2367], ["C", 0.6667, 0.6667, 0.2367], ["C", 0.8333, 0.0, 0.2367], ["C", 0.6667, 0.1667, 0.2367], ["C", 0.8333, 0.5, 0.2367], ["C", 0.0, 0.8333, 0.2367], ["C", 0.0, 0.3333, 0.2367], ["H", 0.1667, 0.6667, 0.2604], ["H", 0.3333, 0.0, 0.2604], ["H", 0.1667, 0.1667, 0.2604], ["H", 0.3333, 0.5, 0.2604], ["H", 0.5, 0.8333, 0.2604], ["H", 0.5, 0.3333, 0.2604], ["H", 0.6667, 0.6667, 0.2604], ["H", 0.8333, 0.0, 0.2604], ["H", 0.6667, 0.1667, 0.2604], ["H", 0.8333, 0.5, 0.2604], ["H", 0.0, 0.8333, 0.2604], ["H", 0.0, 0.3333, 0.2604], ["O", 0.864, 0.682, 0.6401], ["O", 0.942, 0.3023, 0.6901], ["O", 0.1887, 0.5383, 0.9164], ["O", 0.9064, 0.0564, 0.8351], ["O", 0.8442, 0.1636, 0.9656], ["O", 0.2756, 0.1971, 0.8599], ["Si", 0.0059, 0.8175, 0.6556], ["O", 0.6719, 0.8219, 0.965], ["O", 0.8409, 0.5388, 0.9057], ["O", 0.9854, 0.2845, 0.916], ["Si", 0.9671, 0.2006, 0.7437], ["O", 0.5244, 0.229, 0.9173], ["Si", 0.116, 0.7109, 0.7713], ["O", 0.518, 0.3568, 0.7715], ["O", 0.2831, 0.1588, 0.7592], ["Si", 0.8071, 0.3184, 0.7106], ["Si", 0.6095, 0.7221, 0.6786], ["O", 0.8434, 0.1809, 0.6408], ["Si", 0.1734, 0.5158, 0.9514], ["Si", 0.3772, 0.6982, 0.7925], ["Si", 0.2404, 0.003, 0.9414], ["O", 0.3735, 0.0677, 0.6902], ["O", 0.5084, 0.184, 0.8622], ["O", 0.4986, 0.3405, 0.686], ["O", 0.7576, 0.3959, 0.795], ["O", 0.9916, 0.4726, 0.6415], ["O", 0.13, 0.3303, 0.6437], ["O", 0.1317, 0.3054, 0.7338], ["O", 0.0455, 0.6689, 0.7394], ["Si", 0.6612, 0.7137, 0.7882], ["O", 0.1897, 0.3725, 0.8745], ["O", 0.0259, 0.507, 0.9649], ["O", 0.3206, 0.1758, 0.6433], ["O", 0.146, 0.0617, 0.9238], ["O", 0.1735, 0.3714, 0.9647], ["O", 0.2194, 0.6401, 0.7779], ["Si", 0.5795, 0.6897, 0.9415], ["Si", 0.8304, 0.5561, 0.8091], ["Si", 0.5214, 0.7992, 0.8832], ["O", 0.6745, 0.6128, 0.6809], ["O", 0.3405, 0.1439, 0.963], ["O", 0.2071, 0.8861, 0.7746], ["Si", 0.6041, 0.1757, 0.9434], ["O", 0.6587, 0.964, 0.7552], ["Si", 0.254, 0.3265, 0.8469], ["O", 0.3564, 0.6467, 0.8274], ["O", 0.9086, 0.0417, 0.7295], ["O", 0.663, 0.6296, 0.9213], ["Si", 0.2307, 0.0393, 0.7846], ["Si", 0.598, 0.4613, 0.6626], ["O", 0.0138, 0.7769, 0.6896], ["Si", 0.6463, 0.3168, 0.7668], ["O", 0.0836, 0.0186, 0.8004], ["Si", 0.3424, 0.7172, 0.6784], ["O", 0.0905, 0.7149, 0.8843], ["O", 0.8533, 0.5632, 0.8459], ["Si", 0.8188, 0.6466, 0.9275], ["O", 0.5264, 0.7704, 0.9187], ["B", 0.4273, 0.5919, 0.843], ["O", 0.2209, 0.2087, 0.6964], ["O", 0.3038, 0.9464, 0.9153], ["Si", 0.5113, 0.0489, 0.6801], ["Si", 0.7305, 0.9683, 0.8334], ["O", 0.2542, 0.9463, 0.8578], ["Si", 0.7507, 0.9066, 0.7363], ["Si", 0.5951, 0.0146, 0.782], ["Si", 0.9403, 0.5697, 0.8754], ["O", 0.7032, 0.3587, 0.734], ["Si", 0.0193, 0.1256, 0.8072], ["O", 0.9838, 0.4446, 0.8732], ["O", 0.3785, 0.8118, 0.8796], ["O", 0.6868, 0.8363, 0.705], ["O", 0.5144, 0.04, 0.6437], ["O", 0.8321, 0.6389, 0.9635], ["O", 0.5695, 0.143, 0.7724], ["O", 0.491, 0.5466, 0.9637], ["O", 0.6794, 0.817, 0.8167], ["O", 0.6716, 0.3856, 0.6426], ["O", 0.675, 0.3176, 0.9642], ["B", 0.2398, 0.2964, 0.7201], ["O", 0.5156, 0.0317, 0.9639], ["O", 0.3216, 0.6931, 0.6428], ["O", 0.6624, 0.1721, 0.6943], ["O", 0.8613, 0.0118, 0.919], ["O", 0.1678, 0.8653, 0.9645], ["O", 0.7596, 0.7936, 0.7597], ["O", 0.1494, 0.2786, 0.8192], ["O", 0.6596, 0.9359, 0.8671], ["O", 0.6854, 0.065, 0.8135], ["O", 0.4931, 0.4905, 0.6406], ["O", 0.4361, 0.6387, 0.6865], ["Si", 0.0317, 0.6435, 0.7038], ["O", 0.8666, 0.2714, 0.7408], ["Si", 0.9751, 0.9667, 0.9308], ["Si", 0.0867, 0.4096, 0.8931], ["O", 0.7, 0.1441, 0.9201], ["O", 0.4524, 0.8818, 0.6897], ["O", 0.9359, 0.8105, 0.9188], ["O", 0.4888, 0.6471, 0.7797], ["O", 0.5014, 0.654, 0.8682], ["Si", 0.2528, 0.8484, 0.8847], ["B", 0.3966, 0.3007, 0.7547], ["B", 0.5208, 0.2078, 0.8896], ["O", 0.9746, 0.9793, 0.9664], ["O", 0.9987, 0.9625, 0.6447], ["O", 0.7187, 0.6134, 0.8024], ["O", 0.4102, 0.4576, 0.8376], ["O", 0.3126, 0.659, 0.9658], ["O", 0.1542, 0.8348, 0.641], ["Si", 0.3405, 0.1054, 0.8451], ["O", 0.1849, 0.6541, 0.6937], ["O", 0.8873, 0.4921, 0.6981], ["O", 0.993, 0.6562, 0.797], ["O", 0.9564, 0.1656, 0.7795], ["Si", 0.3475, 0.196, 0.6788], ["Si", 0.9795, 0.3237, 0.6561], ["Si", 0.8488, 0.1488, 0.9299], ["O", 0.6485, 0.8077, 0.6462], ["O", 0.374, 0.3762, 0.7337], ["O", 0.3561, 0.1099, 0.8107], ["O", 0.4473, 0.8716, 0.7925]]}, "structure_after_r2scan": {"lattice_angstrom": [[9.228, 5.328, 0.0], [-9.228, 5.328, 0.0], [0.0, 0.0, 45.206]], "sites_fractional": [["Si", 0.9975, 0.4955, 0.6052], ["Si", 0.1666, 0.8332, 0.6045], ["Si", 0.9985, 0.9937, 0.6079], ["Si", 0.16, 0.3321, 0.607], ["Si", 0.3306, 0.6712, 0.6071], ["Si", 0.3302, 0.1674, 0.607], ["Si", 0.4962, 0.4976, 0.6046], ["Si", 0.6619, 0.8266, 0.6093], ["Si", 0.503, 0.0078, 0.6078], ["Si", 0.6673, 0.3426, 0.6064], ["Si", 0.8381, 0.6679, 0.6039], ["Si", 0.8321, 0.1662, 0.6048], ["C", 0.1643, 0.6652, 0.5921], ["C", 0.3343, 0.002, 0.5931], ["C", 0.1627, 0.1653, 0.5938], ["C", 0.3297, 0.5013, 0.5936], ["C", 0.5011, 0.8367, 0.5942], ["C", 0.4965, 0.3312, 0.5917], ["C", 0.6664, 0.6656, 0.5927], ["C", 0.8301, 0.9946, 0.5945], ["C", 0.6669, 0.172, 0.5929], ["C", 0.8345, 0.5006, 0.5912], ["C", 0.0016, 0.8351, 0.5904], ["C", 0.9983, 0.3313, 0.5904], ["Si", 0.166, 0.666, 0.5505], ["Si", 0.3339, 0.0007, 0.551], ["Si", 0.1653, 0.1661, 0.5513], ["Si", 0.3319, 0.5001, 0.5511], ["Si", 0.5007, 0.8343, 0.5516], ["Si", 0.4993, 0.3322, 0.5505], ["Si", 0.6668, 0.6671, 0.5508], ["Si", 0.8326, 0.9981, 0.5516], ["Si", 0.6665, 0.168, 0.551], ["Si", 0.8336, 0.4997, 0.5501], ["Si", 0.0004, 0.8341, 0.5498], ["Si", 1.0, 0.333, 0.5499], ["C", 0.1667, 0.5, 0.5367], ["C", 0.3333, 0.8333, 0.5367], ["C", 0.1667, 1.0, 0.5367], ["C", 0.3333, 0.3333, 0.5367], ["C", 0.5, 0.6667, 0.5367], ["C", 0.5, 0.1667, 0.5367], ["C", 0.6667, 0.5, 0.5367], ["C", 0.8333, 0.8333, 0.5367], ["C", 0.6667, 1.0, 0.5367], ["C", 0.8333, 0.3333, 0.5367], ["C", 0.0, 0.6667, 0.5367], ["C", 0.0, 0.1667, 0.5367], ["Si", 0.1667, 0.5, 0.4948], ["Si", 0.3333, 0.8333, 0.4948], ["Si", 0.1667, 1.0, 0.4948], ["Si", 0.3333, 0.3333, 0.4948], ["Si", 0.5, 0.6667, 0.4948], ["Si", 0.5, 0.1667, 0.4948], ["Si", 0.6667, 0.5, 0.4948], ["Si", 0.8333, 0.8333, 0.4948], ["Si", 0.6667, 1.0, 0.4948], ["Si", 0.8333, 0.3333, 0.4948], ["Si", 0.0, 0.6667, 0.4948], ["Si", 0.0, 0.1667, 0.4948], ["C", 0.1667, 0.6667, 0.4809], ["C", 0.3333, 0.0, 0.4809], ["C", 0.1667, 0.1667, 0.4809], ["C", 0.3333, 0.5, 0.4809], ["C", 0.5, 0.8333, 0.4809], ["C", 0.5, 0.3333, 0.4809], ["C", 0.6667, 0.6667, 0.4809], ["C", 0.8333, 0.0, 0.4809], ["C", 0.6667, 0.1667, 0.4809], ["C", 0.8333, 0.5, 0.4809], ["C", 0.0, 0.8333, 0.4809], ["C", 0.0, 0.3333, 0.4809], ["Si", 0.1667, 0.6667, 0.4391], ["Si", 0.3333, 0.0, 0.4391], ["Si", 0.1667, 0.1667, 0.4391], ["Si", 0.3333, 0.5, 0.4391], ["Si", 0.5, 0.8333, 0.4391], ["Si", 0.5, 0.3333, 0.4391], ["Si", 0.6667, 0.6667, 0.4391], ["Si", 0.8333, 0.0, 0.4391], ["Si", 0.6667, 0.1667, 0.4391], ["Si", 0.8333, 0.5, 0.4391], ["Si", 0.0, 0.8333, 0.4391], ["Si", 0.0, 0.3333, 0.4391], ["C", 1.0, 0.5, 0.4253], ["C", 0.1667, 0.8333, 0.4253], ["C", 0.0, 0.0, 0.4253], ["C", 0.1667, 0.3333, 0.4253], ["C", 0.3333, 0.6667, 0.4253], ["C", 0.3333, 0.1667, 0.4253], ["C", 0.5, 0.5, 0.4253], ["C", 0.6667, 0.8333, 0.4253], ["C", 0.5, 1.0, 0.4253], ["C", 0.6667, 0.3333, 0.4253], ["C", 0.8333, 0.6667, 0.4253], ["C", 0.8333, 0.1667, 0.4253], ["Si", 1.0, 0.5, 0.3834], ["Si", 0.1667, 0.8333, 0.3834], ["Si", 0.0, 0.0, 0.3834], ["Si", 0.1667, 0.3333, 0.3834], ["Si", 0.3333, 0.6667, 0.3834], ["Si", 0.3333, 0.1667, 0.3834], ["Si", 0.5, 0.5, 0.3834], ["Si", 0.6667, 0.8333, 0.3834], ["Si", 0.5, 1.0, 0.3834], ["Si", 0.6667, 0.3333, 0.3834], ["Si", 0.8333, 0.6667, 0.3834], ["Si", 0.8333, 0.1667, 0.3834], ["C", 0.1667, 0.6667, 0.3695], ["C", 0.3333, 0.0, 0.3695], ["C", 0.1667, 0.1667, 0.3695], ["C", 0.3333, 0.5, 0.3695], ["C", 0.5, 0.8333, 0.3695], ["C", 0.5, 0.3333, 0.3695], ["C", 0.6667, 0.6667, 0.3695], ["C", 0.8333, 0.0, 0.3695], ["C", 0.6667, 0.1667, 0.3695], ["C", 0.8333, 0.5, 0.3695], ["C", 0.0, 0.8333, 0.3695], ["C", 0.0, 0.3333, 0.3695], ["H", 0.1667, 0.6667, 0.3458], ["H", 0.3333, 0.0, 0.3458], ["H", 0.1667, 0.1667, 0.3458], ["H", 0.3333, 0.5, 0.3458], ["H", 0.5, 0.8333, 0.3458], ["H", 0.5, 0.3333, 0.3458], ["H", 0.6667, 0.6667, 0.3458], ["H", 0.8333, 0.0, 0.3458], ["H", 0.6667, 0.1667, 0.3458], ["H", 0.8333, 0.5, 0.3458], ["H", 0.0, 0.8333, 0.3458], ["H", 0.0, 0.3333, 0.3458], ["Si", 0.0027, 0.5002, 0.0005], ["Si", 0.1668, 0.8375, 0.0001], ["Si", 0.9957, 0.9952, 0.001], ["Si", 0.1684, 0.3372, 0.0002], ["Si", 0.3317, 0.6679, 0.0013], ["Si", 0.3344, 0.1635, 0.9986], ["Si", 0.4985, 0.5075, 0.999], ["Si", 0.6693, 0.831, 0.0005], ["Si", 0.5031, 0.004, 0.0], ["Si", 0.6696, 0.3318, 0.9999], ["Si", 0.8337, 0.6613, 0.9992], ["Si", 0.8371, 0.1657, 0.0011], ["C", 0.1662, 0.6702, 0.0142], ["C", 0.3356, 0.0007, 0.0141], ["C", 0.1673, 0.1664, 0.0119], ["C", 0.3334, 0.5016, 0.0149], ["C", 0.5017, 0.835, 0.0126], ["C", 0.5004, 0.3357, 0.011], ["C", 0.669, 0.665, 0.0139], ["C", 0.8324, 0.9984, 0.0146], ["C", 0.6694, 0.1668, 0.0142], ["C", 0.8345, 0.4974, 0.0134], ["C", 0.9981, 0.8301, 0.0139], ["C", 0.001, 0.3331, 0.0145], ["Si", 0.1663, 0.6675, 0.0558], ["Si", 0.3337, 0.9999, 0.0557], ["Si", 0.167, 0.1668, 0.0551], ["Si", 0.3333, 0.5001, 0.0561], ["Si", 0.5002, 0.8338, 0.0554], ["Si", 0.4998, 0.3339, 0.0548], ["Si", 0.6673, 0.6661, 0.0556], ["Si", 0.8328, 0.9994, 0.0561], ["Si", 0.6672, 0.1666, 0.0559], ["Si", 0.8336, 0.4994, 0.0556], ["Si", 0.9991, 0.832, 0.0557], ["Si", 0.0001, 0.3333, 0.056], ["C", 0.1667, 0.5, 0.0695], ["C", 0.3333, 0.8333, 0.0695], ["C", 0.1667, 1.0, 0.0695], ["C", 0.3333, 0.3333, 0.0695], ["C", 0.5, 0.6667, 0.0695], ["C", 0.5, 0.1667, 0.0695], ["C", 0.6667, 0.5, 0.0695], ["C", 0.8333, 0.8333, 0.0695], ["C", 0.6667, 1.0, 0.0695], ["C", 0.8333, 0.3333, 0.0695], ["C", 0.0, 0.6667, 0.0695], ["C", 0.0, 0.1667, 0.0695], ["Si", 0.1667, 0.5, 0.1114], ["Si", 0.3333, 0.8333, 0.1114], ["Si", 0.1667, 1.0, 0.1114], ["Si", 0.3333, 0.3333, 0.1114], ["Si", 0.5, 0.6667, 0.1114], ["Si", 0.5, 0.1667, 0.1114], ["Si", 0.6667, 0.5, 0.1114], ["Si", 0.8333, 0.8333, 0.1114], ["Si", 0.6667, 1.0, 0.1114], ["Si", 0.8333, 0.3333, 0.1114], ["Si", 0.0, 0.6667, 0.1114], ["Si", 0.0, 0.1667, 0.1114], ["C", 0.1667, 0.6667, 0.1253], ["C", 0.3333, 0.0, 0.1253], ["C", 0.1667, 0.1667, 0.1253], ["C", 0.3333, 0.5, 0.1253], ["C", 0.5, 0.8333, 0.1253], ["C", 0.5, 0.3333, 0.1253], ["C", 0.6667, 0.6667, 0.1253], ["C", 0.8333, 0.0, 0.1253], ["C", 0.6667, 0.1667, 0.1253], ["C", 0.8333, 0.5, 0.1253], ["C", 0.0, 0.8333, 0.1253], ["C", 0.0, 0.3333, 0.1253], ["Si", 0.1667, 0.6667, 0.1671], ["Si", 0.3333, 0.0, 0.1671], ["Si", 0.1667, 0.1667, 0.1671], ["Si", 0.3333, 0.5, 0.1671], ["Si", 0.5, 0.8333, 0.1671], ["Si", 0.5, 0.3333, 0.1671], ["Si", 0.6667, 0.6667, 0.1671], ["Si", 0.8333, 0.0, 0.1671], ["Si", 0.6667, 0.1667, 0.1671], ["Si", 0.8333, 0.5, 0.1671], ["Si", 0.0, 0.8333, 0.1671], ["Si", 0.0, 0.3333, 0.1671], ["C", 1.0, 0.5, 0.1809], ["C", 0.1667, 0.8333, 0.1809], ["C", 0.0, 0.0, 0.1809], ["C", 0.1667, 0.3333, 0.1809], ["C", 0.3333, 0.6667, 0.1809], ["C", 0.3333, 0.1667, 0.1809], ["C", 0.5, 0.5, 0.1809], ["C", 0.6667, 0.8333, 0.1809], ["C", 0.5, 1.0, 0.1809], ["C", 0.6667, 0.3333, 0.1809], ["C", 0.8333, 0.6667, 0.1809], ["C", 0.8333, 0.1667, 0.1809], ["Si", 1.0, 0.5, 0.2228], ["Si", 0.1667, 0.8333, 0.2228], ["Si", 0.0, 0.0, 0.2228], ["Si", 0.1667, 0.3333, 0.2228], ["Si", 0.3333, 0.6667, 0.2228], ["Si", 0.3333, 0.1667, 0.2228], ["Si", 0.5, 0.5, 0.2228], ["Si", 0.6667, 0.8333, 0.2228], ["Si", 0.5, 1.0, 0.2228], ["Si", 0.6667, 0.3333, 0.2228], ["Si", 0.8333, 0.6667, 0.2228], ["Si", 0.8333, 0.1667, 0.2228], ["C", 0.1667, 0.6667, 0.2367], ["C", 0.3333, 0.0, 0.2367], ["C", 0.1667, 0.1667, 0.2367], ["C", 0.3333, 0.5, 0.2367], ["C", 0.5, 0.8333, 0.2367], ["C", 0.5, 0.3333, 0.2367], ["C", 0.6667, 0.6667, 0.2367], ["C", 0.8333, 0.0, 0.2367], ["C", 0.6667, 0.1667, 0.2367], ["C", 0.8333, 0.5, 0.2367], ["C", 0.0, 0.8333, 0.2367], ["C", 0.0, 0.3333, 0.2367], ["H", 0.1667, 0.6667, 0.2604], ["H", 0.3333, 0.0, 0.2604], ["H", 0.1667, 0.1667, 0.2604], ["H", 0.3333, 0.5, 0.2604], ["H", 0.5, 0.8333, 0.2604], ["H", 0.5, 0.3333, 0.2604], ["H", 0.6667, 0.6667, 0.2604], ["H", 0.8333, 0.0, 0.2604], ["H", 0.6667, 0.1667, 0.2604], ["H", 0.8333, 0.5, 0.2604], ["H", 0.0, 0.8333, 0.2604], ["H", 0.0, 0.3333, 0.2604], ["O", 0.8664, 0.6791, 0.6396], ["O", 0.9457, 0.2999, 0.6898], ["O", 0.1881, 0.5296, 0.916], ["O", 0.9086, 0.0431, 0.8352], ["O", 0.8453, 0.1605, 0.965], ["O", 0.2818, 0.1895, 0.8606], ["Si", 0.0067, 0.8143, 0.6554], ["O", 0.6725, 0.8177, 0.9645], ["O", 0.8406, 0.5328, 0.9056], ["O", 0.9849, 0.2729, 0.9148], ["Si", 0.9691, 0.1905, 0.7442], ["O", 0.5241, 0.2228, 0.9167], ["Si", 0.1191, 0.7012, 0.7712], ["O", 0.5202, 0.346, 0.7718], ["O", 0.2867, 0.1465, 0.7589], ["Si", 0.81, 0.311, 0.7104], ["Si", 0.6105, 0.7193, 0.6781], ["O", 0.8453, 0.1798, 0.6404], ["Si", 0.1735, 0.5114, 0.9512], ["Si", 0.3789, 0.6864, 0.7922], ["Si", 0.2394, 0.9988, 0.941], ["O", 0.3767, 0.0647, 0.6895], ["O", 0.5107, 0.1702, 0.862], ["O", 0.4999, 0.3378, 0.6854], ["O", 0.761, 0.3854, 0.795], ["O", 0.9904, 0.4689, 0.641], ["O", 0.1307, 0.3283, 0.6431], ["O", 0.1331, 0.2955, 0.7342], ["O", 0.0489, 0.6639, 0.7392], ["Si", 0.6628, 0.702, 0.7878], ["O", 0.1901, 0.3652, 0.8737], ["O", 0.0259, 0.5035, 0.9642], ["O", 0.3218, 0.1738, 0.6429], ["O", 0.1436, 0.0541, 0.9226], ["O", 0.1734, 0.3671, 0.9642], ["O", 0.2231, 0.6305, 0.7768], ["Si", 0.5795, 0.6832, 0.9416], ["Si", 0.8335, 0.5457, 0.8091], ["Si", 0.5205, 0.789, 0.8831], ["O", 0.6759, 0.6105, 0.6804], ["O", 0.3373, 0.1409, 0.9623], ["O", 0.212, 0.8763, 0.7746], ["Si", 0.605, 0.1728, 0.943], ["O", 0.662, 0.9564, 0.755], ["Si", 0.2572, 0.3164, 0.8472], ["O", 0.3552, 0.6342, 0.827], ["O", 0.9123, 0.0318, 0.7299], ["O", 0.6617, 0.6228, 0.9209], ["Si", 0.2326, 0.0282, 0.7846], ["Si", 0.5992, 0.4589, 0.6622], ["O", 0.0136, 0.7707, 0.6893], ["Si", 0.648, 0.3057, 0.7671], ["O", 0.0834, 0.006, 0.7995], ["Si", 0.3423, 0.7122, 0.6779], ["O", 0.0912, 0.7065, 0.8843], ["O", 0.8548, 0.554, 0.8459], ["Si", 0.8178, 0.6406, 0.9274], ["O", 0.5249, 0.7611, 0.9185], ["B", 0.4254, 0.5801, 0.843], ["O", 0.2231, 0.204, 0.6961], ["O", 0.3036, 0.9432, 0.9146], ["Si", 0.5136, 0.0445, 0.6795], ["Si", 0.733, 0.9561, 0.8333], ["O", 0.2529, 0.9343, 0.857], ["Si", 0.7528, 0.8977, 0.7362], ["Si", 0.598, 0.0043, 0.7822], ["Si", 0.9408, 0.5615, 0.8755], ["O", 0.7035, 0.3465, 0.7342], ["Si", 0.0213, 0.1137, 0.8074], ["O", 0.9845, 0.4366, 0.873], ["O", 0.3802, 0.8064, 0.8792], ["O", 0.6879, 0.8339, 0.7046], ["O", 0.5167, 0.0376, 0.6433], ["O", 0.8319, 0.636, 0.9633], ["O", 0.5706, 0.1316, 0.7726], ["O", 0.4911, 0.5414, 0.9636], ["O", 0.6817, 0.8059, 0.8162], ["O", 0.6718, 0.3841, 0.6418], ["O", 0.6762, 0.3158, 0.9634], ["B", 0.2416, 0.2869, 0.7205], ["O", 0.5142, 0.0291, 0.9632], ["O", 0.3224, 0.6905, 0.6424], ["O", 0.6661, 0.167, 0.6933], ["O", 0.8579, 0.0034, 0.9185], ["O", 0.1675, 0.8608, 0.9638], ["O", 0.7587, 0.7812, 0.759], ["O", 0.1541, 0.265, 0.8193], ["O", 0.6593, 0.9227, 0.8667], ["O", 0.6893, 0.054, 0.8135], ["O", 0.4943, 0.4883, 0.6403], ["O", 0.4368, 0.6344, 0.6859], ["Si", 0.0314, 0.6377, 0.7037], ["O", 0.8684, 0.2602, 0.7404], ["Si", 0.9735, 0.9602, 0.9303], ["Si", 0.0874, 0.4009, 0.8928], ["O", 0.7008, 0.1406, 0.9197], ["O", 0.4525, 0.8769, 0.689], ["O", 0.9335, 0.804, 0.9179], ["O", 0.4902, 0.6347, 0.7796], ["O", 0.497, 0.6423, 0.8683], ["Si", 0.2529, 0.8405, 0.8847], ["B", 0.3983, 0.2897, 0.7551], ["B", 0.523, 0.1987, 0.8892], ["O", 0.9754, 0.9759, 0.9657], ["O", 0.999, 0.9586, 0.6442], ["O", 0.7235, 0.6036, 0.8016], ["O", 0.4118, 0.4475, 0.8371], ["O", 0.3124, 0.6554, 0.9651], ["O", 0.1542, 0.832, 0.6406], ["Si", 0.342, 0.0949, 0.8452], ["O", 0.1835, 0.6478, 0.6927], ["O", 0.8866, 0.4859, 0.6984], ["O", 0.996, 0.6446, 0.7968], ["O", 0.958, 0.1554, 0.78], ["Si", 0.35, 0.1926, 0.6782], ["Si", 0.9811, 0.3217, 0.6558], ["Si", 0.8479, 0.1417, 0.9296], ["O", 0.6486, 0.8042, 0.6458], ["O", 0.3757, 0.3655, 0.7342], ["O", 0.3569, 0.1014, 0.8108], ["O", 0.4512, 0.8598, 0.7922]]}, "definitions": "The barrier for holes is the channel's valence edge less the insulator's, and that for electrons is the insulator's conduction edge less the channel's. By our own rule, the glass's valence edge passes over one filled level for every 20 anions, which in oxides usually puts it 0.2 to 0.7 eV under the highest, and with nitrogen can put it further. Its conduction edge passes over up to as many empty levels that are spread over fewer than ten atoms.", "run_times": ["r²SCAN and HSE06 on the channel's crystal (8 atoms): 8 s on 16 vCPUs (Intel Xeon).", "melt, quench and vibrations of the glass with PET-MAD, 6 runs (118 atoms): 2,269 to 2,342 s each on 4 vCPUs (AMD EPYC).", "r²SCAN relaxation of the glass in the DFT code, 6 runs (118 atoms): 123 to 298 s each on 16 vCPUs (AMD EPYC).", "levels of the glass in the DFT code, once with HSE06 and twice with dielectric-dependent PBE0, 6 runs (118 atoms): 240 to 403 s each on 16 vCPUs (AMD EPYC, Intel Xeon).", "melt and quench of the insulator on the channel with PET-MAD, 10 runs (289 atoms): 617 to 1,754 s each on 16 vCPUs (AMD EPYC, Intel Xeon).", "r²SCAN relaxation of the stack in the DFT code, 10 runs (385 atoms): 186 to 475 s each on 16 vCPUs (Intel Xeon)."]}